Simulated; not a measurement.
{"formula": "Sc3Ir2Sn3", "space_group": "P-62m", "property": "electric field gradients and quadrupole couplings", "method": {"name": "r²SCAN", "program": "dft", "known_error": "These runs use's own PAW data, which differ from the ground state's."}, "notes": ["The gradients are for atoms at rest. Vzz is the tensor's principal value of largest size. A coupling is the size of eQVzz/h, for the isotope's tabulated quadrupole moment Q (Stone, IAEA, INDC(NDS)-0833, 2021).", "Spin–orbit coupling is left out, which can move the gradients at and beside Ir and Sn. In our tests it moved some heavy elements' by next to nothing, and Bi's in Bi₂Se₃ by over half."], "caution": "Some of these results are doubtful; see the notes after them.", "structure": {"cell": {"a": 7.489, "c": 3.259}, "sites": [["Sc", "3f", 0.4069, 0, 0], ["Ir", "2d", "1/3", "2/3", 0.5], ["Sn", "3g", 0.75, 0, 0.5]], "relaxed_in": "r²SCAN", "starting_structure": "a calculated one from the Alexandria database"}, "values": {"sites": {"Sc": {"Vzz_1e21_V_per_m2": 4.99, "asymmetry": 0.5, "isotope": "45Sc", "quadrupole_coupling_size_MHz": 26.5, "highest_NQR_line_MHz": 5.54}, "Ir": {"Vzz_1e21_V_per_m2": 16.9, "asymmetry": 0.0, "Vzz_axis": "along c", "isotope": "191Ir", "quadrupole_coupling_size_MHz": 333, "highest_NQR_line_MHz": 166}, "Sn": {"Vzz_1e21_V_per_m2": -13.2, "asymmetry": 0.15}}}, "ground_state": {"method": "r²SCAN", "program": "dft", "energy_above_hull_meV_per_atom": 17, "magnetic_order": "none"}, "notes_on_the_results": {"notes": ["By Löwdin's projections in the DFT code, Ir's d orbitals hold 8.17 electrons, and dxy + dx²−y² − (dxz + dyz)/2 − dz² is +0.09, with z along the axis of Vzz. These counts move charge from anions to cations, so they compare only between sites with like neighbours, and to about 0.03 electron. A positive imbalance makes Vzz more positive, but uneven p orbitals, which aren't counted, often outweigh it.", "The gradient at Ir is less sure than the known error says.", "At Sc and Sn, a coarser mesh of k-points may change the gradient by up to a quarter, or by 0.04 × 10²¹ V/m² where it is small."]}, "run_times": {"this_property": ["r²SCAN single point with electric field gradients (8 atoms, 3,025 k-points): 1.8 min on 4 vCPUs (Intel Xeon).", "r²SCAN single point with electric field gradients on a coarser k-mesh as a check (8 atoms, 1,620 k-points): 1.7 min on 4 vCPUs (Intel Xeon).", "r²SCAN single point (8 atoms, 735 k-points): 22 s on 4 vCPUs (AMD EPYC).", "Together these used 15 vCPU-minutes."]}}